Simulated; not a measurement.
{"formula": "ErAl3(BO3)4", "space_group": "R32", "property": "electronic permittivity and Born charges", "method": {"name": "HSE06 perturbation theory, with the ions held, on the structure from r²SCAN", "program": "our DFT code", "known_error": "In our tests of HSE06 on 19 crystals without moments, the electronic permittivity was typically 2% from the measured one, and at worst 35% too low, but no tested crystal had 4f in the core."}, "notes": ["The indices and the reflectance, at normal incidence, hold well below the gap and above the vibrations, and the polarisability is by Clausius and Mossotti's relation. A single permittivity is a mean over directions, and the single index and the reflectance follow from the mean electronic permittivity. The principal indices are listed lowest first, and the birefringence is their spread.", "Tensors have x along a and y in the plane of a and b, and a Born tensor is that of the atom at its site's listed position, with a row for each direction of the field. An element's sites are numbered in the structure's order.", "The structure's stability wasn't tested in HSE06.", "The remaining notes are on the crystal's structure and ground state.", "Er is calculated as trivalent, with its 4f electrons held in the core, so their moment and levels are left out. Its PAW file is pslibrary's, regenerated with an added f projector that was set by agreement with VASP.", "The gap in r²SCAN is usually too narrow, but the 4f levels that are left out, above all Pr's and Tb's, can really lie inside a wide gap, and make the real one narrower still."], "structure": {"cell": {"a": 9.269, "c": 7.2}, "sites": [["Er", "3a", 0, 0, 0], ["Al", "9d", 0.5556, 0, 0], ["B", "3b", 0, 0, 0.5], ["B", "9e", 0.4435, 0, 0.5], ["O", "9e", 0.5918, 0, 0.5], ["O", "9e", 0.8512, 0, 0.5], ["O", "18f", 0.0328, 0.2159, 0.1867]], "relaxed_in": "r²SCAN", "starting_structure": "a measured one from the Crystallography Open Database"}, "values": {"electronic_permittivity": 3.01, "refractive_index": 1.73, "principal_refractive_indices": [1.686, 1.758, 1.758], "birefringence": 0.072, "reflectance_below_the_gap": 0.072, "electronic_polarisability_Å3_per_formula_unit": 17.1, "electronic_permittivity_tensor": [[3.09, 0, 0], [0, 3.09, 0], [0, 0, 2.84]], "born_charges_e": [{"site": "Er", "mean": 3.76, "tensor": [[3.8, 0, 0], [0, 3.8, 0], [0, 0, 3.67]]}, {"site": "Al", "mean": 3.21, "tensor": [[3.19, 0, 0], [0, 3.25, 0.05], [0, 0.07, 3.18]]}, {"site": "B1", "mean": 2.28, "tensor": [[2.85, 0, 0], [0, 2.85, 0], [0, 0, 1.13]]}, {"site": "B2", "mean": 2.22, "tensor": [[2.53, 0, 0], [0, 2.92, 0.13], [0, -0.03, 1.22]]}, {"site": "O1", "mean": -1.85, "tensor": [[-2.52, 0, 0], [0, -1.61, -0.13], [0, -0.08, -1.43]]}, {"site": "O2", "mean": -1.82, "tensor": [[-2.59, 0, 0], [0, -1.43, -0.26], [0, -0.21, -1.46]]}, {"site": "O3", "mean": -1.88, "tensor": [[-2.46, 0.07, -0.12], [0.08, -1.63, -0.33], [-0.09, -0.34, -1.56]]}]}, "ground_state": {"method": "r²SCAN", "program": "our DFT code", "energy_above_hull_meV_per_atom": 0, "magnetic_order_without_4f_moments": "none"}, "run_times": {"this_property": ["Our DFT code, HSE06 single point (20 atoms, 3×3×3 k-mesh): 29 s on 16 vCPUs (AMD EPYC).", "Our DFT code, HSE06 DFPT permittivity and Born charges with their ground state (20 atoms, 3×3×3 k-mesh): 2.1 min on 16 vCPUs (AMD EPYC).", "Together these used 42 vCPU-minutes."]}}